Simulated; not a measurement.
{"material": "amorphous Hf₅₅Si₄₅ oxynitride with 8% N", "family": "amorphous high-κ oxides", "design": {"base": "Hf", "second": "Si", "second_percent": 45, "third": null, "third_percent": 0, "fourth": null, "fourth_percent": 0, "nitrogen": 8}, "nominal_atomic_percent": {"Hf": 18.82, "N": 5.26, "O": 60.53, "Si": 15.39}, "method": "One cell of this glass, which learned potentials quenched from the melt and DFT then relaxed. One cell's values scatter about the glass's. Springs kept the hot anions from pairing. So fast a quench leaves more disorder than a real glass has, and the composition may really crystallise or unmix. VASP then calculated the cells in r²SCAN+rVV10 at one k-point, without spin. A cell counts as relaxed if no force is over 0.15 eV/Å. A learned potential proposes how the ions follow a strain or a field, and directions in which it slides are pinned. That can leave one cell's modulus a fifth too high. The moduli are Voigt's averages, an upper bound. Neighbours are counted within 1.32 times the cation's usual distance to its three nearest anions, and their means are over the cations. The mean bond length averages each kind of bond's median. The formation energy is from the elements' crystals and molecules, whose runs had their own cutoff and k-meshes, with no correction. The electrons' responses are plain r²SCAN's. The spectrum is of independent electrons on a finer mesh, with the empty bands raised by HSE06's shift. Tauc's line is fitted where α is 30,000 to 200,000 per cm, and no gap is given where it ends well below the cells' lowest transitions. The index is at 633 nm, from ε∞ in a finite field, with that spectrum's dispersion.", "check_against_measurements": {"summary": "Against measurements on dense films and bulk glasses of oxides and oxynitrides, this method's mean error, and its root-mean-square error in a change, were: density 1% low and 5% (45 cases); Young's modulus 18% low and 21% (29 cases); index 1% high and 3% (34 cases); dielectric constant κ 3% low and 37% (76 cases); Tauc gap 13% low and 23% (31 cases, and 1 with no value). Over amorphous materials of all sorts, they were 1% high and 2% for 50 bond lengths, and 1% high and 13% for 53 coordination numbers. No formation energy or thermal conductivity was compared.", "properties": {"density": {"bar": "met", "least_change_taken_as_resolved": "12%"}, "Young's modulus": {"bar": "missed, with an error in a change of 21% (23% among films), against a bar of 11% and 64% for predicting no change", "least_change_taken_as_resolved": "26%"}, "refractive index": {"bar": "missed, with an error in a change of 4.1% among films, against a bar of 3.5% and 19% for predicting no change", "least_change_taken_as_resolved": "7%"}, "dielectric constant κ": {"bar": "missed, with an error in a change of 37% (45% among films), against a bar of 15% and 90% for predicting no change", "least_change_taken_as_resolved": "57%"}, "Tauc gap": {"bar": "missed, with an error in a change of 23%, against a bar of 9% and 39% for predicting no change", "least_change_taken_as_resolved": "26%"}, "mean bond length": {"bar": "missed, with an error in a change of 2.7% among films, against a bar of 2% and 22% for predicting no change", "least_change_taken_as_resolved": "4%"}, "mean coordination number": {"bar": "missed, with an error in a change of 13% (15% among films), against a bar of 10% and 69% for predicting no change", "least_change_taken_as_resolved": "17%"}}}, "atoms_in_the_cell": {"Hf": 18, "N": 4, "O": 60, "Si": 15}, "density_g_per_cm3": 6.058, "youngs_modulus_gpa": 121.605, "mean_coordination": 5.212, "mean_bond_length_angstrom": 1.952, "formation_energy_ev_per_atom": -3.202, "bulk_modulus_gpa": 110.167, "shear_modulus_gpa": 46.202, "failures": [], "structure_from_the_learned_potential": {"cubic_cell_side_angstrom": 10.858, "positions_angstrom": {"Hf": [[9.873, 7.662, 1.286], [6.515, 10.608, 10.193], [8.529, 0.113, 7.639], [9.161, 5.122, 4.137], [6.387, 6.832, 4.384], [6.041, 8.645, 7.477], [0.104, 2.644, 2.796], [4.028, 10.217, 1.732], [3.35, 1.717, 4.173], [9.344, 2.751, 6.519], [3.719, 6.412, 2.284], [0.513, 7.613, 4.241], [1.472, 10.123, 10.041], [3.515, 8.765, 4.678], [10.049, 8.136, 8.902], [0.635, 10.451, 6.248], [9.411, 1.586, 10.414], [3.07, 1.323, 7.795]], "N": [[10.043, 0.888, 6.195], [5.096, 2.771, 4.776], [9.238, 6.157, 10.797], [1.748, 5.831, 7.441]], "O": [[4.507, 7.02, 4.698], [10.072, 6.649, 3.035], [8.501, 10.594, 9.741], [1.994, 8.216, 6.242], [1.951, 10.214, 1.514], [10.749, 8.77, 10.72], [1.533, 4.578, 9.865], [2.47, 3.14, 7.833], [2.415, 0.909, 5.868], [7.403, 5.327, 8.806], [1.73, 10.645, 8.042], [1.783, 2.812, 3.841], [9.803, 4.416, 2.174], [4.906, 1.653, 7.224], [3.721, 7.503, 8.426], [8.997, 1.974, 1.674], [4.657, 4.705, 2.891], [10.038, 6.698, 7.565], [9.853, 3.537, 10.43], [7.041, 4.805, 3.961], [6.517, 10.598, 8.181], [8.451, 6.881, 5.04], [3.569, 3.383, 0.155], [4.073, 6.96, 0.288], [6.625, 6.846, 0.04], [9.838, 3.29, 4.541], [7.419, 1.943, 6.303], [0.191, 0.627, 10.544], [3.867, 8.481, 2.612], [5.97, 7.018, 2.429], [5.917, 9.389, 1.024], [6.457, 6.665, 6.704], [6.4, 2.608, 2.506], [10.199, 9.748, 7.835], [0.147, 0.676, 3.003], [2.23, 5.4, 1.421], [8.409, 4.676, 6.366], [3.462, 1.45, 1.953], [4.016, 10.645, 3.771], [8.135, 8.397, 1.538], [2.221, 7.039, 3.636], [5.518, 8.749, 9.46], [1.153, 3.008, 1.148], [7.231, 1.622, 0.041], [3.306, 9.327, 10.532], [1.532, 9.695, 4.269], [10.02, 8.966, 5.192], [2.745, 1.133, 9.953], [0.023, 5.792, 5.247], [0.033, 8.873, 2.572], [7.646, 4.135, 0.846], [0.05, 4.099, 7.46], [4.9, 0.743, 0.155], [5.978, 4.063, 6.998], [8.05, 7.86, 9.049], [1.306, 8.158, 8.82], [9.021, 1.954, 8.422], [7.881, 9.174, 6.623], [7.149, 8.727, 4.269], [4.69, 9.23, 6.262]], "Si": [[1.57, 4.356, 8.29], [7.803, 6.473, 9.875], [2.101, 4.12, 0.478], [5.769, 3.74, 3.526], [3.624, 1.784, 0.341], [7.504, 2.581, 1.342], [4.117, 8.025, 9.972], [0.14, 5.664, 6.849], [7.094, 5.213, 7.21], [2.243, 7.438, 7.701], [0.931, 10.195, 2.766], [8.448, 8.521, 5.232], [6.621, 7.909, 1.263], [5.88, 2.573, 6.31], [9.225, 4.565, 0.61]]}}, "structure_relaxed_by_dft": {"cubic_cell_side_angstrom": 10.843, "positions_angstrom": {"Hf": [[9.896, 7.63, 1.295], [6.507, 10.577, 10.179], [8.495, 0.141, 7.6], [9.152, 5.123, 4.12], [6.372, 6.829, 4.387], [6.069, 8.607, 7.49], [0.098, 2.65, 2.796], [4.036, 10.21, 1.737], [3.342, 1.723, 4.171], [9.352, 2.755, 6.508], [3.733, 6.4, 2.321], [0.506, 7.611, 4.269], [1.48, 10.091, 10.033], [3.504, 8.739, 4.658], [9.979, 8.197, 8.891], [0.644, 10.458, 6.226], [9.412, 1.567, 10.387], [3.042, 1.331, 7.795]], "N": [[10.012, 0.897, 6.153], [5.118, 2.75, 4.767], [9.23, 6.156, 10.754], [1.708, 5.841, 7.45]], "O": [[4.471, 6.951, 4.623], [10.093, 6.619, 3.032], [8.496, 10.545, 9.706], [1.963, 8.207, 6.236], [1.96, 10.202, 1.524], [10.719, 8.77, 10.709], [1.536, 4.61, 9.877], [2.437, 3.152, 7.837], [2.393, 0.928, 5.863], [7.395, 5.295, 8.784], [1.742, 10.625, 8.034], [1.782, 2.824, 3.84], [9.771, 4.409, 2.154], [4.879, 1.634, 7.216], [3.676, 7.483, 8.443], [9.001, 1.964, 1.656], [4.646, 4.654, 2.853], [9.997, 6.745, 7.552], [9.866, 3.522, 10.394], [7.027, 4.807, 3.956], [6.496, 10.576, 8.169], [8.456, 6.895, 5.004], [3.577, 3.402, 0.166], [4.075, 6.938, 0.318], [6.611, 6.813, 0.032], [9.855, 3.307, 4.536], [7.418, 1.908, 6.336], [0.205, 0.615, 10.538], [3.902, 8.473, 2.611], [5.974, 6.982, 2.428], [5.924, 9.361, 1.022], [6.448, 6.638, 6.676], [6.417, 2.598, 2.494], [10.186, 9.776, 7.796], [0.144, 0.683, 3.011], [2.217, 5.409, 1.454], [8.405, 4.68, 6.341], [3.464, 1.458, 1.963], [3.988, 10.63, 3.779], [8.142, 8.333, 1.539], [2.214, 7.078, 3.626], [5.5, 8.727, 9.454], [1.16, 3.006, 1.151], [7.235, 1.597, 0.02], [3.31, 9.307, 10.538], [1.537, 9.688, 4.269], [10.004, 8.994, 5.167], [2.748, 1.14, 9.947], [0.012, 5.788, 5.259], [0.026, 8.863, 2.583], [7.64, 4.115, 0.798], [0.015, 4.111, 7.483], [4.902, 0.745, 0.166], [5.977, 4.032, 6.988], [7.977, 7.837, 8.988], [1.26, 8.176, 8.813], [9.053, 1.944, 8.405], [7.879, 9.159, 6.607], [7.121, 8.731, 4.253], [4.713, 9.121, 6.238]], "Si": [[1.548, 4.373, 8.302], [7.787, 6.45, 9.846], [2.108, 4.132, 0.498], [5.774, 3.724, 3.515], [3.626, 1.799, 0.348], [7.503, 2.568, 1.317], [4.106, 7.997, 9.979], [0.101, 5.677, 6.864], [7.084, 5.189, 7.191], [2.206, 7.444, 7.705], [0.928, 10.185, 2.768], [8.438, 8.535, 5.199], [6.616, 7.875, 1.258], [5.876, 2.54, 6.305], [9.221, 4.558, 0.575]]}}, "run_times": ["melt and quench on the learned potential PET-MAD-S 1.6 (with VASP's single points, to correct its pressure), 6 runs (97 to 105 atoms): 4,619 to 5,558 s each on 4 vCPUs (AMD EPYC).", "r²SCAN+rVV10 relaxation in VASP, 6 runs (97 to 105 atoms): 255 to 1,857 s each on 16 vCPUs (AMD EPYC, Intel Xeon).", "r²SCAN response to a field in VASP, 4 runs (97 to 105 atoms): 588 to 2,606 s each on 16 vCPUs (AMD EPYC, Intel Xeon).", "r²SCAN response to a field in VASP (again, by damped steps, as the Born charges had missed their sum rule) (102 atoms): 1,831 s on 16 vCPUs (Intel Xeon).", "r²SCAN+rVV10 force constants in VASP, 4 runs (97 to 105 atoms): 350 to 653 s each on 16 vCPUs (AMD EPYC).", "r²SCAN+rVV10 elastic constants in VASP, 6 runs (97 to 105 atoms): 592 to 1,677 s each on 16 vCPUs (AMD EPYC, Intel Xeon).", "HSE06 levels in VASP, 4 runs (97 to 105 atoms): 115 to 307 s each on 16 vCPUs (AMD EPYC, Intel Xeon).", "r²SCAN optical spectrum in VASP, 4 runs (97 to 105 atoms): 279 to 493 s each on 16 vCPUs (AMD EPYC)."]}